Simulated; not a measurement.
{"material": "amorphous SiO₂/largely crystalline HfO₂ with an oxide layer of 50% Ce and 50% Gd", "family": "dipole layers between amorphous silica and largely crystalline hafnia", "design": {"dopant": "Ce", "codopant": "Gd", "share": 50}, "added_cations_1e14_per_cm2": {"Ce": 3.63, "Gd": 3.63}, "method": "Learned potentials made this structure. NEP89 quenched the two films, and PET-MAD relaxed them, and then, with every mass set to 25 u, melted the middle of the stack at 5000 K, held it at 3200 K for 4.5 ps, cooled it to 1400 K in 9 ps and then to 100 K, and relaxed it. r²SCAN in VASP at 420 eV (PAW, Γ point, dipole correction) then relaxed it for up to 12 steps, towards 0.12 eV/Å. Atoms tagged 0 stayed where the potentials put them, and those tagged 2 moved as one body. A threshold shift is the vacuum step of a blank, which is the same stack with a layer of HfO₂, less this stack's. The learned potential is poor for open 4f shells, so it melted Y in place of Gd, and only the DFT relaxation tells the two apart. There Gd is trivalent, with its 4f electrons held in the core, so their levels are left out of the gap. Our DFT code has no PAW file of Eu, Gd or Yb with 4f in the core, so VASP calculated these cells. The undoped ones are our DFT code's.", "check_against_measurements": "This method missed its check: for six elements, differences between mean shifts were 0.32 V off, where 0.25 was allowed and predicting no change gives 0.44. That supports a large change's direction, and not its size. The other quantities are unchecked. No measured shift was compared for Ce. Measured with Gd alone, in other stacks: about −0.35 V from a cap of unknown dose, though +0.11 V without the gate's silicon overlayer (Caraveo-Frescas et al., Applied Physics Letters, 2012).", "limits": "There is no silicon channel, gate metal or fixed charge, and the layer was put at the interface by hand. The potentials have no explicit long-range electrostatics. PET-MAD's energies favour large dipoles more than r²SCAN's do, so it probably exaggerates differences between layers. The slab's free faces can set its gap. The melt's height is fixed by an assumed volume for each oxide, which the added thickness mostly repeats.", "note": "This is one small glass. Its step scatters from glass to glass by 0.6 to 1.2 V, depending on the layer, so only the mean of many is a prediction. A state's shares are of its weight inside VASP's PAW spheres, and another division would give other shares.", "zero_of_the_shifts": "The blank only adds HfO₂ to HfO₂, which should shift nothing, yet its vacuum step lies 0.26 ± 0.05 V from that of the stack with no layer, for an unknown cause. So the zero of these shifts is unsure by about that much, and those from the blank were mostly more negative than the measured ones.", "threshold_shift_of_all_cells_V": {"mean": -0.372, "standard_error": 0.061, "cells": 125, "mean_from_the_stack_with_no_layer": -0.116}, "r2SCAN": {"vacuum_step_hafnia_less_silica_eV": -2.138, "slab_gap_eV": 1.189, "highest_filled_state_shares": {"O": 0.93, "Si": 0.01, "Hf": 0.0, "Ce": 0.06, "Gd": 0.0}, "lowest_empty_state_shares": {"O": 0.02, "Si": 0.0, "Hf": 0.0, "Ce": 0.97, "Gd": 0.0}, "threshold_shift_V": 0.442, "largest_force_left_eV_per_angstrom": 0.254, "dopants": {"Ce": {"effective_coordination_number": 5.18, "oxygen_bond_angstrom": 2.27, "share_of_its_oxygens_on_Si": 0.48, "share_of_its_oxygens_on_Hf": 0.52}, "Gd": {"effective_coordination_number": 5.6, "oxygen_bond_angstrom": 2.325, "share_of_its_oxygens_on_Si": 0.56, "share_of_its_oxygens_on_Hf": 0.44}}, "Si_O_Si_bridges": 40, "oxygens_on_one_Si": 16, "O_O_bonds": 0}, "structure_from_the_learned_potentials": {"cell_angstrom": [10.5, 10.5, 30.0], "elements": "O O O O O Si Si O O O O O O O Si O O Si O O O Si Si Si Si O O Si O O O Si O Si O O O O O O O Si O O O Si O Si O O Si Si O O Si O Si O O Si Si O O O Si O Si O O Si O Si O O O O Hf Hf O Hf Hf O O O O O O O O Hf O O Hf Hf O Hf O Hf Hf O O O Hf O Hf Hf O Hf O Hf O O O O Hf O Hf Hf O Hf O Hf O Hf O O O O O O O O O O O O O O O Hf Hf Hf O O O Ce O Ce O O O Gd Gd O O Gd O Gd O O O Ce Ce O O O", "tags": "0001000011000001111000010111010011111001001001101011111011010011100111102112122122111112222121222111112112221121221212221112111222121122212121121111111111111111111111", "positions_angstrom": [[8.595, 2.858, 5.472], [7.49, 2.323, 7.782], [4.572, 2.184, 8.067], [2.057, 6.795, 12.302], [8.938, 7.068, 8.724], [7.246, 3.088, 6.373], [4.482, 1.883, 6.478], [7.182, 4.684, 6.656], [7.739, 3.036, 11.831], [4.39, 0.277, 9.902], [0.291, 10.341, 8.137], [3.583, 8.041, 6.02], [9.866, 8.601, 6.43], [5.073, 6.066, 6.584], [10.054, 2.414, 6.074], [0.439, 1.006, 13.38], [0.208, 3.257, 16.664], [4.444, 1.878, 9.64], [3.117, 2.542, 10.296], [5.875, 2.416, 5.793], [7.478, 7.368, 6.622], [3.532, 6.531, 6.624], [8.811, 2.454, 8.704], [2.868, 8.252, 12.543], [6.568, 6.095, 7.159], [8.625, 3.822, 9.462], [1.779, 0.194, 10.332], [4.474, 2.204, 13.853], [2.935, 6.519, 8.145], [3.362, 5.298, 10.337], [10.207, 0.818, 5.736], [3.209, 9.513, 6.608], [2.123, 4.27, 12.395], [8.348, 9.274, 14.271], [6.527, 6.45, 17.036], [2.381, 7.774, 18.654], [9.16, 1.211, 9.639], [2.65, 5.409, 5.811], [6.499, 6.269, 8.78], [5.824, 2.392, 10.287], [4.184, 0.282, 6.232], [2.167, 3.931, 6.352], [1.034, 5.565, 10.04], [8.343, 9.506, 8.249], [10.048, 2.59, 7.684], [7.73, 6.706, 9.805], [5.649, 1.836, 12.831], [9.527, 10.202, 9.146], [8.223, 5.656, 10.988], [0.786, 3.398, 5.648], [2.053, 5.459, 11.343], [0.744, 10.09, 14.168], [9.415, 9.462, 10.593], [3.271, 8.698, 11.021], [0.131, 4.838, 16.106], [2.064, 4.099, 7.986], [3.072, 9.833, 9.821], [1.852, 9.273, 13.292], [1.741, 9.798, 6.012], [8.759, 4.064, 11.052], [8.673, 8.107, 7.454], [3.147, 9.31, 8.21], [10.326, 7.872, 18.744], [3.956, 7.749, 13.65], [7.898, 9.364, 11.253], [3.262, 2.797, 5.947], [2.335, 5.307, 9.057], [7.204, 8.094, 10.5], [7.179, 0.334, 11.268], [6.648, 1.862, 11.569], [7.946, 8.907, 12.778], [0.245, 10.005, 6.546], [3.976, 2.706, 24.461], [5.107, 0.982, 19.014], [9.112, 5.352, 15.814], [1.534, 2.705, 24.522], [9.243, 0.97, 20.324], [2.684, 4.455, 24.096], [9.184, 7.954, 22.507], [3.61, 0.93, 20.398], [0.095, 6.204, 22.997], [9.224, 9.71, 24.458], [5.108, 6.198, 20.792], [10.122, 6.223, 20.775], [5.082, 8.026, 18.857], [7.606, 4.766, 19.341], [2.973, 1.868, 13.321], [9.224, 2.709, 24.46], [6.782, 2.707, 24.514], [2.683, 0.954, 24.095], [6.464, 0.957, 22.696], [7.914, 9.757, 20.589], [7.93, 4.456, 24.089], [3.669, 4.468, 20.333], [1.534, 9.703, 24.52], [0.097, 2.706, 22.991], [9.186, 0.963, 22.504], [1.482, 2.788, 18.39], [4.327, 0.696, 17.017], [7.668, 7.709, 19.134], [2.517, 6.187, 20.638], [5.099, 9.689, 20.853], [2.683, 7.953, 24.097], [3.513, 9.464, 16.717], [1.116, 6.152, 19.051], [5.345, 6.207, 22.987], [6.459, 4.457, 22.698], [7.93, 7.956, 24.089], [7.945, 2.624, 20.603], [6.447, 2.776, 19.261], [3.936, 0.957, 22.51], [2.58, 9.705, 20.341], [6.783, 6.207, 24.513], [3.976, 9.709, 24.467], [9.216, 8.17, 20.415], [3.935, 7.961, 22.51], [3.631, 7.964, 20.329], [7.933, 0.957, 24.087], [1.212, 0.956, 22.706], [0.099, 9.704, 22.991], [9.06, 9.566, 17.122], [9.23, 4.244, 20.449], [0.581, 6.098, 17.05], [5.346, 2.706, 22.988], [5.1, 4.43, 18.803], [1.219, 4.674, 14.905], [10.394, 2.615, 20.954], [1.21, 4.457, 22.71], [1.536, 6.204, 24.528], [3.979, 6.207, 24.464], [10.414, 9.749, 20.82], [6.784, 9.707, 24.515], [7.53, 8.21, 15.21], [6.383, 2.613, 17.208], [9.181, 4.462, 22.505], [3.932, 4.46, 22.507], [9.224, 6.206, 24.469], [5.083, 2.784, 20.848], [1.212, 7.951, 22.708], [6.392, 9.677, 19.243], [5.345, 9.707, 22.992], [6.238, 6.24, 18.998], [2.564, 2.693, 20.247], [6.461, 7.958, 22.698], [1.177, 0.156, 15.654], [8.744, 7.27, 16.807], [8.0, 0.299, 14.702], [8.122, 0.87, 16.718], [4.431, 3.782, 14.347], [4.742, 1.316, 15.188], [7.671, 0.961, 18.856], [5.061, 7.976, 15.967], [1.513, 2.322, 14.991], [9.977, 9.061, 14.393], [0.017, 1.174, 18.671], [4.719, 4.097, 16.571], [2.517, 4.636, 18.583], [3.06, 5.586, 14.094], [4.051, 6.064, 15.953], [0.087, 4.301, 19.029], [6.134, 10.022, 17.151], [1.356, 9.636, 18.137], [1.435, 2.059, 11.489], [2.964, 2.635, 16.768], [2.635, 0.886, 18.426], [10.225, 3.554, 11.508]]}, "structure_after_r2SCAN": {"cell_angstrom": [10.5, 10.5, 30.0], "elements": "O O O O O Si Si O O O O O O O Si O O Si O O O Si Si Si Si O O Si O O O Si O Si O O O O O O O Si O O O Si O Si O O Si Si O O Si O Si O O Si Si O O O Si O Si O O Si O Si O O O O Hf Hf O Hf Hf O O O O O O O O Hf O O Hf Hf O Hf O Hf Hf O O O Hf O Hf Hf O Hf O Hf O O O O Hf O Hf Hf O Hf O Hf O Hf O O O O O O O O O O O O O O O Hf Hf Hf O O O Ce O Ce O O O Gd Gd O O Gd O Gd O O O Ce Ce O O O", "tags": "0001000011000001111000010111010011111001001001101011111011010011100111102112122122111112222121222111112112221121221212221112111222121122212121121111111111111111111111", "positions_angstrom": [[8.595, 2.858, 5.472], [7.49, 2.323, 7.782], [4.572, 2.184, 8.067], [2.175, 6.742, 12.315], [8.938, 7.068, 8.724], [7.246, 3.088, 6.373], [4.482, 1.883, 6.478], [7.182, 4.684, 6.656], [7.814, 3.001, 11.858], [4.448, 0.238, 9.887], [0.291, 10.341, 8.137], [3.583, 8.041, 6.02], [9.866, 8.601, 6.43], [5.073, 6.066, 6.584], [10.054, 2.414, 6.074], [0.552, 0.917, 13.551], [0.433, 3.205, 16.795], [4.517, 1.84, 9.636], [3.207, 2.505, 10.332], [5.875, 2.416, 5.793], [7.478, 7.368, 6.622], [3.532, 6.531, 6.624], [8.811, 2.454, 8.704], [2.97, 8.209, 12.542], [6.568, 6.095, 7.159], [8.666, 3.812, 9.486], [1.834, 0.192, 10.337], [4.577, 2.086, 13.926], [2.935, 6.519, 8.145], [3.384, 5.232, 10.323], [10.207, 0.818, 5.736], [3.209, 9.513, 6.608], [2.186, 4.217, 12.413], [8.457, 9.116, 14.279], [6.736, 6.404, 17.143], [2.784, 7.587, 18.711], [9.125, 1.199, 9.637], [2.65, 5.409, 5.811], [6.499, 6.269, 8.78], [5.9, 2.313, 10.323], [4.184, 0.282, 6.232], [2.167, 3.931, 6.352], [1.056, 5.567, 10.076], [8.343, 9.506, 8.249], [10.048, 2.59, 7.684], [7.741, 6.684, 9.805], [5.785, 1.826, 12.917], [9.527, 10.202, 9.146], [8.238, 5.638, 10.995], [0.786, 3.398, 5.648], [2.098, 5.409, 11.355], [0.864, 9.978, 14.272], [9.472, 9.444, 10.583], [3.309, 8.686, 11.02], [0.38, 4.762, 16.193], [2.064, 4.099, 7.986], [3.114, 9.815, 9.81], [1.934, 9.168, 13.355], [1.741, 9.798, 6.012], [8.806, 4.057, 11.072], [8.673, 8.107, 7.454], [3.147, 9.31, 8.21], [10.731, 7.856, 18.856], [4.113, 7.732, 13.605], [7.977, 9.307, 11.274], [3.262, 2.797, 5.947], [2.335, 5.307, 9.057], [7.234, 8.071, 10.524], [7.248, 0.266, 11.374], [6.736, 1.812, 11.612], [8.148, 8.772, 12.768], [0.245, 10.005, 6.546], [4.226, 2.617, 24.535], [5.419, 0.84, 19.186], [9.386, 5.303, 15.8], [1.784, 2.616, 24.595], [9.53, 0.885, 20.377], [2.934, 4.366, 24.17], [9.434, 7.865, 22.581], [3.882, 0.822, 20.502], [0.345, 6.115, 23.071], [9.475, 9.62, 24.531], [5.397, 6.119, 20.877], [10.399, 6.139, 20.843], [5.436, 7.945, 18.982], [7.909, 4.606, 19.338], [3.1, 1.79, 13.302], [9.474, 2.62, 24.534], [7.033, 2.618, 24.588], [2.933, 0.865, 24.169], [6.714, 0.868, 22.77], [8.218, 9.671, 20.529], [8.18, 4.367, 24.162], [3.941, 4.374, 20.431], [1.784, 9.614, 24.594], [0.347, 2.617, 23.065], [9.436, 0.874, 22.577], [1.694, 2.655, 18.53], [4.587, 0.768, 17.133], [8.048, 7.462, 19.26], [2.798, 6.07, 20.727], [5.388, 9.582, 20.957], [2.933, 7.864, 24.171], [3.748, 9.456, 16.913], [1.412, 6.074, 19.135], [5.595, 6.118, 23.061], [6.709, 4.368, 22.771], [8.18, 7.866, 24.163], [8.211, 2.518, 20.66], [6.686, 2.686, 19.342], [4.186, 0.868, 22.583], [2.901, 9.566, 20.372], [7.033, 6.118, 24.587], [4.226, 9.62, 24.541], [9.554, 8.084, 20.479], [4.185, 7.872, 22.584], [3.959, 7.836, 20.421], [8.183, 0.868, 24.161], [1.462, 0.866, 22.779], [0.349, 9.615, 23.064], [9.036, 9.358, 17.205], [9.494, 4.15, 20.527], [0.781, 6.002, 17.183], [5.596, 2.617, 23.062], [5.402, 4.36, 18.948], [1.505, 4.589, 15.029], [10.648, 2.528, 21.031], [1.46, 4.368, 22.784], [1.786, 6.115, 24.602], [4.229, 6.118, 24.538], [10.675, 9.69, 20.95], [7.034, 9.618, 24.589], [7.632, 8.057, 15.208], [6.225, 2.364, 17.287], [9.431, 4.373, 22.578], [4.182, 4.371, 22.581], [9.475, 6.117, 24.542], [5.368, 2.693, 20.928], [1.462, 7.862, 22.782], [6.636, 9.606, 19.319], [5.595, 9.618, 23.065], [6.555, 6.137, 19.097], [2.855, 2.62, 20.336], [6.711, 7.868, 22.772], [1.353, -0.044, 15.774], [8.931, 7.18, 16.848], [8.044, 0.14, 14.684], [8.118, 0.722, 16.688], [4.468, 3.618, 14.545], [4.751, 1.073, 15.193], [7.97, 0.961, 18.841], [5.284, 7.966, 15.981], [1.737, 2.2, 15.087], [10.078, 8.958, 14.51], [0.353, 1.068, 18.789], [4.578, 4.176, 16.838], [2.865, 4.555, 18.589], [3.277, 5.53, 14.053], [4.185, 6.114, 15.961], [0.44, 4.217, 19.186], [6.323, 9.955, 17.226], [1.819, 9.488, 18.159], [1.525, 2.039, 11.521], [3.11, 2.469, 16.9], [2.962, 0.822, 18.574], [10.276, 3.554, 11.536]]}, "run_times": ["melt and quench of 2 cells with the learned potential PET-MAD, 64 runs (166 atoms): 2,301 to 6,951 s each on 4 vCPUs (AMD EPYC, Intel Xeon).", "r²SCAN relaxation in VASP, 128 runs (166 atoms): 1,410 to 22,341 s each on 16 vCPUs (AMD EPYC, Intel Xeon).", "HSE06 single point in VASP, 4 runs (166 atoms): 1,555 to 2,785 s each on 16 vCPUs (AMD EPYC, Intel Xeon)."]}